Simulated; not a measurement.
{"formula": "Ba3Pb(BO3)3", "space_group": "R-3", "property": "relaxed structure and formation energy", "method": {"name": "r²SCAN", "program": "our DFT code", "known_error": "On oxides and halides in our tests, it missed measured formation enthalpies by 0.07 eV per atom and volumes by 1% on average. Its competing phases and elements may have used any of our builds. Put on one zero, their energies agreed within 0.13 meV per atom in nine of ten, but about one magnetic run in fifty ended in another state."}, "notes": ["A learned potential took the relaxation's first steps, and DFT finished it. No distortion of lower symmetry was looked for, except any that an order of spins or orbitals brings, so the crystal may be unstable against one.", "The values with spin–orbit coupling rest on a further run, with no atom moved. All the others leave it out. In our tests on six compounds, our DFT code and VASP differed by 0.01 eV per atom on average in the coupling's effect on the formation energy.", "The hull is built from a list of measured and predicted phases of these elements, in the same method. Most of those were relaxed by a learned potential and then loosely by DFT, which in a few left the potential's cell as it was.", "Without spin–orbit coupling, which lowers free atoms of Tl, Pb, Bi and Po, the cohesive energy is too high.", "A label such as Pb1 counts that element's sites, in the structure's order.", "The formation energy is relative to bcc Ba, fcc Pb, α-rhombohedral B and O₂ molecules.", "Our list of phases has no other structure of this formula, so none was compared.", "The gap in r²SCAN is typically 20 to 30% too narrow, by our tests."], "values": {"formation_energy_eV_per_atom": -2.703, "energy_above_hull_meV_per_atom": 2, "cohesive_energy_eV_per_atom": 6.02, "band_gap_eV": 2.05, "gap_is_direct": false, "least_direct_gap_eV": 2.07, "density_g_per_cm3": 5.6, "volume_Å3_per_atom": 14.73, "magnetic_order": "none", "formation_energy_with_spin_orbit_eV_per_atom": -2.684, "band_gap_with_spin_orbit_eV": 2.06, "least_direct_gap_with_spin_orbit_eV": 2.08, "dimensions_of_bonding": 3, "is_polar": false, "nearest_neighbours_Å": {"B–O": 1.37, "Pb–O": 2.19, "Ba–O": 2.66}, "neighbours": {"Ba": "9 O at 2.66 to 3.22 Å [1 more O at 3.83 Å]", "Pb1": "6 O at 2.56 Å [PbO₆ octahedron, angles 83 to 97°]", "Pb2": "6 O at 2.19 Å [PbO₆ octahedron, angles 82 to 98°]", "B": "3 O (2 at 1.37 and 1 at 1.42 Å)", "O1": "1 B at 1.37 Å and 4 Ba at 2.74 to 3.00 Å", "O2": "1 B at 1.42 Å, 1 Pb at 2.19 Å (B–O–Pb 131°) and 3 Ba (1 at 2.79, 1 at 2.87 and 1 at 3.22 Å)", "O3": "1 B at 1.37 Å, 1 Pb at 2.56 Å and 2 Ba at 2.66 and 2.73 Å"}, "shortest_distances_of_other_pairs_Å": {"Ba–B": 3.11, "Ba–Pb": 3.7}, "lowest_mixture_of_other_formulas": [{"formula": "Ba7Pb(BO3)6", "space_group": "R-3", "share_of_atoms": 0.75, "formation_energy_eV_per_atom": -2.834, "structure_is_by_analogy": true}, {"formula": "BaB2O4", "space_group": "P2_1/c", "share_of_atoms": 0.164, "formation_energy_eV_per_atom": -2.903, "structure_is_from": "our own calculations"}, {"formula": "Pb3O4", "space_group": "P4_2/mbc", "share_of_atoms": 0.055, "formation_energy_eV_per_atom": -1.166, "structure_is_from": "the Materials Project"}, {"formula": "PbO", "space_group": "P4/nmm", "share_of_atoms": 0.031, "formation_energy_eV_per_atom": -1.248, "structure_is_from": "the Materials Project"}], "energy_above_that_mixture_meV_per_atom": 2}, "structure": {"cell": {"a": 13.024, "c": 9.63}, "sites": [["Ba", "18f", 0.033, 0.4651, 0.3049], ["Pb", "3a", 0, 0, 0], ["Pb", "3b", 0, 0, 0.5], ["B", "18f", 0.057, 0.1918, 0.2461], ["O", "18f", 0.009, 0.2559, 0.1931], ["O", "18f", 0.0361, 0.1614, 0.3885], ["O", "18f", 0.0348, 0.8702, 0.1717]], "relaxed_in": "r²SCAN", "before_relaxation": {"source": "a guess, made by putting other elements into another crystal's structure, and relaxing or resizing it with learned potentials", "space_group": "R-3", "cell": {"a": 13.029, "c": 9.627}, "sites": [["Ba", "18f", 0.032, 0.4638, 0.3046], ["Pb", "3a", 0, 0, 0], ["Pb", "3b", 0, 0, 0.5], ["B", "18f", 0.0561, 0.1917, 0.2465], ["O", "18f", 0.0088, 0.2559, 0.192], ["O", "18f", 0.0344, 0.1618, 0.3888], ["O", "18f", 0.035, 0.8707, 0.1732]]}}, "notes_on_the_results": {"notes": ["Through its 9 O, Ba shares faces with 2 Ba and 1 Pb, edges with 5 Ba and 3 B, and corners with 4 Ba, 2 Pb and 3 B. Through its 6 O, Pb1 shares corners with 12 Ba and 6 B. Through its 6 O, Pb2 shares faces with 6 Ba, and corners with 6 B. Through its 3 O, B shares edges with 3 Ba, and corners with 3 Ba and 2 Pb.", "The BaB₂O₄ in the mixture lies 8 meV per atom below a measured form, which is in space group R3c (COD 2015570).", "The relaxed crystal is itself among the listed phases, one built by analogy with a form of Ba₃InB₃O₉.", "No moments survive from a start with parallel spins.", "The band gap is indirect, from the zone-boundary point k = (0.5, 0.5, 0) to Γ. The least direct gap lies at Γ. Here k is in the reciprocal axes of the conventional cell."]}, "run_times": {"relaxation_and_ground_state": ["The learned potential PET-MAD, first guess at the structure, which DFT may not use (32 atoms): 15 s on 4 vCPUs (AMD EPYC).", "Our DFT code, r²SCAN single point, 2 runs (32 atoms): 12 s (100 k-points) and 24 s (3×3×3 k-mesh, spin-polarised) on 16 vCPUs (Intel Xeon).", "Our DFT code, r²SCAN single point (32 atoms, 3×3×3 k-mesh): 27 s on 4 vCPUs (Intel Xeon).", "Our DFT code, r²SCAN relaxation (32 atoms, 3×3×3 k-mesh, 7 steps): 19 s on 16 vCPUs (Intel Xeon).", "Our DFT code, r²SCAN single point with band energies, 2 runs (32 atoms, 3×3×3 k-mesh): 9 s (bands at 22 k-points) and 12 s (bands at 47 k-points) on 16 vCPUs.", "Our DFT code, r²SCAN+SOC single point with band energies (32 atoms, 3×3×3 k-mesh, bands at 11 k-points): 18 s on 16 vCPUs (Intel Xeon).", "Together these used 28 vCPU-minutes."]}}